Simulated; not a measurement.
{"formula": "Pt5Se4", "space_group": "P2_1/c", "property": "relaxed structure and ground state", "method": {"name": "vdW-DF2", "program": "VASP 6.6.1", "in_general": "The crystal is relaxed with density functional theory in VASP, a plane-wave PAW code, using vdW-DF2, a nonlocal van der Waals functional, with spin. DFT starts from a learned potential's guess (PET-MAD or PET-OMat) where that lies near the starting structure, and from the starting structure too where the guess goes far. A few collinear magnetic orders are tried wherever a moment survives, and the relaxation keeps the starting symmetry unless such an order lowers it. All this is at 0 K, for perfectly ordered crystals, without zero-point energy, spin–orbit coupling or a Hubbard U. VASP gives the energies, forces and stresses, and our own optimiser moves the atoms and the cell, with the stress corrected for the finite cutoff."}, "values": {"volume_Å3_per_atom": 21.52, "density_g_per_cm3": 11.07, "formation_energy_eV_per_atom": -0.31, "band_gap_eV": 0.0, "magnetic_order": "none"}, "structure": {"cell": {"a": 6.897, "b": 4.855, "c": 11.817, "beta": 101.82}, "sites": [["Pt", "2a", 0, 0, 0], ["Pt", "4e", 0.2242, 0.1608, 0.6695], ["Pt", "4e", 0.3311, 0.6696, 0.0018], ["Se", "4e", 0.0869, 0.1354, 0.3623], ["Se", "4e", 0.4852, 0.5394, 0.3558]], "relaxed_in": "vdW-DF2", "starting_structure": "a measured one from the Crystallography Open Database", "before_relaxation": {"space_group": "P2_1/c", "cell": {"a": 6.577, "b": 4.61, "c": 11.122, "beta": 101.59}, "sites": [["Pt", "2a", 0, 0, 0], ["Pt", "4e", 0.223, 0.163, 0.674], ["Pt", "4e", 0.331, 0.67, 0.003], ["Se", "4e", 0.089, 0.132, 0.364], ["Se", "4e", 0.491, 0.532, 0.359]]}}, "measured": ["Measured at an unlisted temperature: a = 6.577 Å, b = 4.610 Å, c = 11.122 Å and β = 101.59° (Matković and Schubert, Journal of the Less Common Metals, 1977; COD 9012387). The relaxed volume is 17.2% larger. In the measured cell, the relaxed fractional coordinates put every atom within 0.06 Å of its measured place."], "notes_on_the_results": {"notes": ["Relaxed Pt₅Se₄: space group P2_1/c, 18 atoms in the primitive cell, 21.52 Å³ per atom, 11.07 g/cm³", "Neighbours: Pt1 has 2 Se at 2.56 Å and 4 Pt (2 at 2.79 and 2 at 2.80 Å). Pt2 has 4 Se at 2.54 to 2.82 Å and 2 Pt at 2.77 and 2.80 Å [PtSe₄, with angles of 75 to 165°]. Pt3 has 3 Se (1 at 2.57, 1 at 2.60 and 1 at 2.62 Å) and 3 Pt (1 at 2.77, 1 at 2.79 and 1 at 2.86 Å). Se1 has 4 Pt at 2.55 to 2.82 Å. Se2 has 4 Pt at 2.54 to 2.72 Å.", "Formation energy: −0.310 eV per atom, from fcc Pt (space group Fm-3m) and trigonal Se (space group P3_121).", "Magnetism: no moments. No lower state came from starting with parallel spins.", "Band gap (vdW-DF2): none, so it is a metal. The density of states at the Fermi level, averaged over about 0.1 eV, is 0.39 per eV per atom."]}, "run_times": {"this_calculation": ["VASP, vdW-DF2 single point, 4 runs (18 atoms): from 69 s (18 k-points, spin-polarised, light settings) to 3.6 min (120 k-points) on 32 vCPUs (AMD EPYC), summing to 9.0 min.", "The learned potential PET-OMat, finite-difference Hessian to precondition DFT's relaxation, 2 runs (18 atoms): 7 to 9 s each on 4 vCPUs (AMD EPYC).", "VASP, vdW-DF2 relaxation, 2 runs (18 atoms): 10 min (60 k-points, 5 steps) and 10 min (120 k-points, 3 steps) on 32 vCPUs (AMD EPYC).", "VASP, vdW-DF2 single point with band energies (18 atoms, 120 k-points, bands at 115 k-points): 7.3 min on 32 vCPUs (AMD EPYC).", "Together these used 20 vCPU-hours."]}}